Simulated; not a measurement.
{"formula": "ScCr2C2", "space_group": "Fddd", "property": "electric field gradients and quadrupole couplings", "method": {"name": "r²SCAN", "program": "dft", "known_error": "In our tests on 74 crystals, none a known magnet or with a U, 83 quadrupole couplings lay typically 10% from the measured ones, but small ones can be far off, and in four salts with nearly degenerate d orbitals Fe's Mössbauer splittings were mostly 1.6 to 3 times too large."}, "notes": ["The gradients are for atoms at rest. Vzz is the tensor's principal value of largest size. A coupling is the size of eQVzz/h, for the isotope's tabulated quadrupole moment Q (Stone, IAEA, INDC(NDS)-0833, 2021).", "The gradients are those of the magnetic state, whose order, uneven filling of the orbitals or slight distortion can give a site a gradient or an asymmetry that the structure's symmetry forbids. Where it makes a site's atoms differ, the largest is given. An NQR line leaves out the hyperfine field of that order, which would split it.", "The remaining notes are on the crystal's structure and ground state.", "r²SCAN puts the magnetic metals Cr, Fe and Co too low in energy beside many of their compounds, so one that has been made can seem unstable, most of all where that element is among its competing phases.", "r²SCAN can give a metal moments that are too large, or that the real one lacks, and can choose the wrong order."], "caution": "Some of these results are doubtful; see the notes after them.", "structure": {"origin_choice": 2, "cell": {"a": 6.469, "b": 8.177, "c": 8.419}, "sites": [["Sc", "8a", 0.125, 0.125, 0.125], ["Cr", "16g", 0.125, 0.125, 0.49], ["C", "16f", 0.125, 0.4106, 0.125]], "relaxed_in": "r²SCAN", "starting_structure": "a calculated one from the Alexandria database"}, "values": {"sites": {"Sc": {"Vzz_1e21_V_per_m2": -5.82, "asymmetry": 0.11, "Vzz_axis": "along b (towards a neighbouring C)", "isotope": "45Sc", "quadrupole_coupling_size_MHz": 30.9, "highest_NQR_line_MHz": 6.62}, "Cr": {"Vzz_1e21_V_per_m2": -2.97, "asymmetry": 0.14, "isotope": "53Cr", "quadrupole_coupling_size_MHz": 10.8, "highest_NQR_line_MHz": 5.4}, "C": {"Vzz_1e21_V_per_m2": -2.17, "asymmetry": 0.67}}}, "ground_state": {"method": "r²SCAN", "program": "dft", "energy_above_hull_meV_per_atom": 73, "magnetic_order": "antiferromagnetic"}, "notes_on_the_results": {"notes": ["At Cr and C, a coarser mesh of k-points may change the gradient by up to a quarter, or by 0.04 × 10²¹ V/m² where it is small."]}, "run_times": {"this_property": ["r²SCAN single point with electric field gradients, 2 runs (10 atoms, spin-polarised): 83 s (12×12×12 k-mesh) and 2.7 min (16×16×16 k-mesh) on 16 vCPUs (AMD EPYC)."]}}